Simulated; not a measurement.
{"formula": "CaAl2Ge2", "space_group": "P6_3/mmc", "property": "optical response and colour of a metal", "method": {"name": "r²SCAN", "program": "dft", "known_error": "In our tests on 21 metals, its reflectance near 633 nm missed the measured one by 4 percentage points in the median, but by 19 to 28 in copper, TiN and AuAl₂, and in an earlier test by 38 in VN."}, "notes": ["The spectrum is that of independent particles, without local fields or spin–orbit coupling. The free electrons' damping isn't calculated, but taken as 0.1 eV. The transitions between bands are smeared by 0.1 eV, and their lifetimes, which would smooth peaks and dips, are left out.", "A reflectance is a flat surface's at normal incidence, and the colour is that of its mirror reflection in daylight. They and ε are means over polarisations. The film is free-standing and has that mean ε, and the sunlight is AM1.5G. The sphere is far smaller than the wavelength, and a value for a range is a mean over photon energy.", "The lowest plasmon is taken as the first energy at which ε₁ rises through zero with an ε₂ under 2, or under 5 if that zero is sharp. The strongest peak of energy loss can lie far higher. Over 8 eV ε₁ often grazes zero, so the plasmon can be many eV wide, and another zero could have counted. Its energy hasn't been tested against measurement."], "caution": "The crystal's structure or ground state is in some doubt; see the notes after the results.", "values": {"unscreened_plasma_energy_of_free_electrons_eV": 1.51, "least_unscreened_plasma_energy_over_polarisations_eV": 1.34, "polarisation_of_plasmon_and_onset": "along c", "lowest_plasmon_eV": 14.42, "interband_onset_eV": 0.71, "reflectance_percent": {"450 nm": 51, "550 nm": 45, "633 nm": 43, "650 nm": 42}, "permittivity_at_633_nm": {"ε1": 20, "ε2": 7.4}, "interband_ε2": {"0.5 eV": 0.27, "0.75 eV": 0.54, "1 eV": 0.92, "1.25 eV": 2.0, "1.5 eV": 7.0, "2 eV": 7.7, "3 eV": 27, "5 eV": 11}, "colour_CIELAB": {"L*": 73, "a*": 0, "b*": -5, "C*": 5}, "sunlight_absorbed_by_an_opaque_piece_percent": 58, "daylight_through_a_10_nm_film_percent": 28, "width_of_hyperbolic_range_eV": 0.0, "absorption_of_a_small_sphere_in_water_um2_per_um3": {"400 to 700 nm": 4.7, "700 to 1350 nm": 1.1}, "mean_interband_ε2_from_800_to_2500_nm": 2.0}, "structure": {"cell": {"a": 4.165, "c": 14.432}, "sites": [["Ca", "2b", 0, 0, 0.25], ["Al", "4f", "1/3", "2/3", 0.0639], ["Ge", "4f", "1/3", "2/3", 0.6178]], "relaxed_in": "r²SCAN", "starting_structure": "a calculated one from the Alexandria database"}, "ground_state": {"method": "r²SCAN", "program": "dft", "energy_above_hull_meV_per_atom": 41, "magnetic_order": "none"}, "notes_on_the_results": {"notes": ["The free electrons' plasma energy is 1.51 eV (1.3 across c and 1.8 along c). The plasmon is given for light polarised along c, where the crystal conducts best. That polarisation's ε₁ first rises through zero at 0.40 eV, but with an ε₂ of 4.7 that is too damped to count as a plasmon. With such a loss a zero counts only if its width is under a fifth of its energy, and this one's width is 0.10 eV, which depends on the assumed damping. The lowest zero that is sharp, or has little loss, is the plasmon at 14.42 eV.", "Up to 8 eV, the mean ε₂ of the transitions between bands has a local peak of 29 at 3.2 eV. For light polarised along c, the ε₂ of the transitions between bands first reaches 1 at 0.71 eV. A clear window, in which it stays under 1 just above the plasmon, is looked for only where the plasmon lies under 5 eV.", "The absorption of a small sphere of it in water has no strong, clear peak between 0.5 and 5 eV, but rises to 42 μm² per μm³ by 5 eV. The sphere's plasmon needs ε₁ near −3.5 and a small ε₂.", "From 3.57 eV to 3.67 eV, ε₁ is negative for one polarisation and positive for another, and that is the widest of several such stretches. But to count as hyperbolic it has to be larger in size than ε₂ in both, and no such range is 0.05 eV wide. Within that stretch it comes nearest at 3.61 eV, where ε is −1.6 + 28i across c and 1.4 + 25i along c.", "The remaining notes are on the crystal's structure and ground state.", "The crystal lies 41 meV per atom above another structure of this formula, a measured one (COD 8101147) in space group P-3m1.", "The ground state's bands, in r²SCAN, touch or overlap only slightly, and that functional can close a real gap."]}, "run_times": {"this_property": ["r²SCAN single point with independent-particle optics (10 atoms, 363 k-points, 117 bands, k·p interpolation between the k-points): 1.7 min on 4 vCPUs (Intel Xeon)."]}}